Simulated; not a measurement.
{"formula": "La2Mg6In3", "space_group": "P-62m", "property": "orbital make-up of the electronic states", "method": {"name": "r²SCAN, with Löwdin's projections of the states", "program": "our DFT code", "known_error": "In our tests on 61 crystals, our DFT code and VASP agreed within 0.05 eV on a centre and 1 point on a share nine times in ten, but another choice of orbitals often changes a share by 10 to 60% of itself, and typically moves a centre by 0.1 eV, or by 0.3 for an early metal's d and 0.7 for a metal's p."}, "notes": ["Our DFT code projects the states on free atoms' orbitals, made orthogonal by Löwdin's method, and our own script averages over energy, so counts and shares are approximate.", "A shell's centre is the mean energy of the middle 80% of its filled states, over all its element's atoms, and its marks are the means around their 10% and 90% points. Its count includes its share of the bonds, so a formally empty shell has one too.", "Energies are from the Fermi level, and states are counted down to −12 eV, or −17 for La 5d, In 5s and In 5p. A shell may have gaps between its marks, so its centre is a mean and needn't be a level. Weight in a distant band can pull a mark far out, and the centre too.", "Densities of states are of both spins, and are converged to about 5%, except beside narrow peaks and in dips. Those at the Fermi level are averaged over about 0.1 eV, so beside a steep edge they take in its tail.", "The rest of the states lies in shells that aren't named, such as most elements' outer s, or in no orbital, as between the atoms. Most metals' empty p shells aren't projected on, so their neighbours' counts and shares take in part of that weight.", "The d shell of La is wide enough to take in part of the neighbours' states, so its weight in the filled states and at the Fermi level can be too high.", "The f shell of La is empty in the free atom, so its count is mixed in from other states, and its weight in the filled states and at the Fermi level depends much on the projection.", "These states are calculated without spin–orbit coupling, which would split In 5p."], "structure": {"cell": {"a": 8.541, "c": 4.692}, "sites": [["La", "2c", "1/3", "2/3", 0], ["Mg", "3f", 0.2039, 0, 0], ["Mg", "3g", 0.7244, 0, 0.5], ["In", "3g", 0.3926, 0, 0.5]], "relaxed_in": "r²SCAN", "starting_structure": "a calculated one from the Alexandria database"}, "values": {"filled_shells": {"La 5d": {"electrons_per_atom": 2.3, "centre_eV": -1.44, "lower_mark_eV": -4.8, "upper_mark_eV": -0.3}, "La 4f": {"electrons_per_atom": 0.1, "centre_eV": -0.87, "lower_mark_eV": -2.9, "upper_mark_eV": -0.1}, "In 5s": {"electrons_per_atom": 1.5, "centre_eV": -5.58, "lower_mark_eV": -6.7, "upper_mark_eV": -2.5}, "In 5p": {"electrons_per_atom": 3.2, "centre_eV": -1.63, "lower_mark_eV": -3.7, "upper_mark_eV": -0.4}}, "states_at_the_fermi_level_per_eV_per_atom": 0.54, "mean_states_per_eV_per_atom_in_ranges_from_the_fermi_level": {"−1.5 to 0 eV": 0.64, "−0.3 to 0 eV": 0.54, "0 to 0.3 eV": 0.56, "0 to 1.5 eV": 0.47}, "shares_at_the_fermi_level_percent": {"In 5p": 36, "La 5d": 33, "La 4f": 4, "In 5s": 1, "the rest": 25}, "states_at_the_fermi_level_per_eV_per_atom_of_its_element": {"La 5d": 0.98, "La 4f": 0.12, "In 5s": 0.02, "In 5p": 0.71}}, "ground_state": {"method": "r²SCAN", "program": "our DFT code", "energy_above_hull_meV_per_atom": 72, "magnetic_order": "none"}, "notes_on_the_results": {"notes": ["Within 1.5 eV of the Fermi level the density of states, per eV and atom and averaged over about 0.1 eV, is highest (1.56) at the upper end of that range. Within 1.5 eV of the Fermi level it is lowest (0.25) at +0.95 eV."]}, "run_times": {"this_property": ["Our DFT code, r²SCAN single point with density of states (11 atoms, 200 k-points, 1,134-point k-mesh for the density of states): 30 s on 16 vCPUs (AMD EPYC)."]}}